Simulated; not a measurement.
{"subject": "Diffusion of one Cr adatom at a B step (with a triangular microfacet) of Ru(0001)", "series": ["Adatoms at a B step (with a triangular microfacet) of Ru(0001), in which the adatom changes", "Cr adatoms at a B step (with a triangular microfacet) of metals' close-packed faces, in which the substrate's metal changes"], "substrate": "The cell has Ru₁₀₈ and one adatom, in 8.07 × 19.12 Å at 90°, and is 24.6 Å high. It was cut from the hcp crystal (a = 2.691 Å in PBEsol, and r²SCAN+rVV10's c/a of 1.577), with close-packed rows along x, and its lowest 54 atoms are held. The slab is the vicinal (1 0 -1 8) face, whose straight steps have no kinks and lie only four or five rows apart. The clean slab was relaxed in each semilocal method, also from one random shake, which found nothing lower by over 0.02 eV. No other reconstruction was tried, whatever the real face does.", "method": {"PBEsol": "Plane-wave PAW in the DFT code, with a cutoff of 420 eV (the middle of a smooth one), 4 × 2 k-points shifted off Γ, Gaussian smearing of 0.15 eV extrapolated to zero, and a dipole correction. Spin is collinear, with a free moment. Each site and saddle is converged to 0.03 eV/Å on DFT's own forces, and each saddle's DFT curvature along its path is negative or nearly zero, unless a doubt says otherwise. Forces had an SCF tolerance of 1e-6 eV an atom, which is looser than the default. Each energy had the default, and the program's search for lower electronic states. In a magnetic slab that search keeps the order of the slab's moments.", "r²SCAN+rVV10": "Converged in the same way at its own lattice constant (+0.2%), with a cutoff of 510 eV. Its points began at PBEsol's, and it had no search of its own for other sites or paths.", "RPBE": "Converged in the same way at its own lattice constant (+1.6%), with a cutoff of 420 eV. Its points began at PBEsol's, and it had no search of its own for other sites or paths.", "search": "The learned potential PET-OMat-S v1.0.0 and then PET-OMAD-S v1.0.0, corrected to this case's 112 PBEsol points, proposed the structures. From 17 unlike places it found 6 sites and traced 5 paths between sites, and 3 exchanges with one surface atom, of which DFT followed the lowest if it came within about 0.6 eV of the hops. Every energy here is DFT's, but which sites a saddle joins, and the stability of each point in other directions, rest on that corrected potential. An exchange that DFT didn't follow can still end far below the adatom's lowest site.", "left_out": "The energies have no zero-point or thermal part, and no spin–orbit coupling. The cell is neutral, and the surface has no defects but those named."}, "known_errors": ["Against 5 measured barriers along steps, r²SCAN+rVV10's median error is 35% (0.27 eV), and against 10 measured Ehrlich–Schwoebel barriers it is 0.15 eV (120% of their mean size), with 0.68 eV the worst. PBEsol's are 39% and 136%, and RPBE's 30% and 98%. Always guessing the median measured value would err by 18% and 0.05 eV (44%), so both miss our marks. It was noticed afterwards that one measured descent probably counts from a trap at the step's brink. Counted so, r²SCAN+rVV10's median error falls to 0.10 eV (85%), which still misses. Real steps have kinks, at which descent can be easier. On flat faces, mostly of metals, r²SCAN+rVV10's barriers have a median error of 26% against 87 measurements, which misses our mark of 20%.", "Against 26 measured adsorption energies of metal atoms, nearly all on metals, r²SCAN+rVV10's median error is 26% (0.53 eV; always guessing the measured median gives 15%), and it binds too strongly in 21. That misses our mark of 10%.", "A harder search from other starts, begun on another potential, was made for 7 random cases of this sort (1 slower one had not ended, and may do worse). It changed none of 27 barriers by over 0.03 eV, and 1 more had a value in only one of the searches. Rearranged structures are only met by chance, and it met one over 0.1 eV below the usual search's lowest in none of those cases.", "In 4 random cases at steps, one more layer with a finer k-mesh and more vacuum changed barriers by a mean of 0.02 eV (4% of their mean size) and at most 0.05 eV, and adsorption energies by a mean of 0.01 eV (1% or less of their mean size) and at most 0.01 eV. It changed one case's Ehrlich–Schwoebel barriers by more, from +0.09 to -0.06 eV by a hop, and from -0.07 to -0.16 by exchange. Wider terraces weren't tried. "], "meanings": "An adsorption energy is from the clean slab and the free atom, and is negative where the atom binds. The terrace's hop runs along the step, between the first and second rows behind the edge's own. A barrier for descending counts from the lowest site at the brink, or from the terrace's if the brink has none. An Ehrlich–Schwoebel barrier is the descent's saddle less that of the terrace's hop. In an exchange the adatom takes the place of an atom of the edge, and pushes it out to the step's foot. Exchange on the terrace and along the foot isn't covered, though on some (100) faces it is the terrace's easier move.", "doubts": ["Some of these results are doubtful; see the notes after them."], "energies_eV": {"barrier for hopping along the step's foot": {"PBEsol": 0.231, "r²SCAN+rVV10": 0.228, "RPBE": 0.194}, "barrier for descending by a hop": {"PBEsol": 0.6, "r²SCAN+rVV10": 0.567, "RPBE": 0.479}, "adsorption energy at the step's foot": {"PBEsol": -4.137, "r²SCAN+rVV10": -3.637, "RPBE": -3.148}}, "not_found": ["PBEsol has no barrier for hopping on the terrace, as it didn't converge on a saddle at the top of the path."], "agreement_between_methods": ["The barrier for hopping along the step's foot spans 0.037 eV among these 3 methods, or 17% of their mean size.", "The adsorption energy at the step's foot spans 0.989 eV among these 3 methods, or 27% of their mean size.", "They agree on the sign of each energy that more than one of them gives."], "rates_per_second": {"about": "At 25, 100, 250 and 400 °C, for crossing one copy of that saddle from the site that its barrier counts from, by transition-state theory with no tunnelling or recrossing. Every method takes PBEsol's prefactors, which treat the adatom alone, on a held slab, as a quantum harmonic oscillator. The prefactors haven't been checked against measurements, and an error of 0.1 eV in a barrier changes a rate 49-fold at 25 °C and 5.6-fold at 400 °C.", "hopping along the step's foot": {"prefactor": "1.1e12, 1.1e12, 1.1e12, 1.1e12 (from vibrations of 1.7, 3.4 and 5.3 THz at the site, and 5.0 and 5.5 THz across the saddle)", "PBEsol": "1.4e8, 8.5e8, 6.7e9, 2.1e10", "r²SCAN+rVV10": "1.6e8, 9.4e8, 7.2e9, 2.2e10", "RPBE": "5.9e8, 2.7e9, 1.5e10, 4.0e10", "fastest_over_slowest": "4.2, 3.2, 2.3, 1.9"}, "descending by a hop": {"prefactor": "1.2e13, 1.1e13, 1.1e13, 1.1e13 (from vibrations of 4.5, 4.6 and 9.0 THz at the site, and 3.5 and 5.0 THz across the saddle)", "PBEsol": "8.4e2, 8.9e4, 1.8e7, 3.5e8", "r²SCAN+rVV10": "3.0e3, 2.5e5, 3.8e7, 6.2e8", "RPBE": "9.4e4, 3.8e6, 2.7e8, 2.8e9", "fastest_over_slowest": "1.1e2, 43, 15, 8.1"}}, "sites_and_saddles_in_PBEsol": {"terrace site": {"nearest_neighbours_A": "2 Ru at 2.26, 1 Ru at 2.29", "distance_beyond_the_edge's_row_A": -3.78, "height_over_the_edge's_row_A": 1.65, "most_displaced_atom_of_the_slab": "Ru, by 0.11 Å", "adatom's_Bader_charge_e": 0.54, "adatom's_Hirshfeld_moment_muB": 1.51, "cell's_moment_muB": 1.21, "change_in_the_work_function_eV": -0.33, "atoms_around_the_adatom_A": "Cr 0.00 0.00 0.00; Ru 1.42 -0.46 -1.70; Ru -1.42 -0.46 -1.70; Ru 0.00 1.97 -1.16; Ru 0.00 -2.68 -2.25; Ru 2.71 1.90 -1.23; Ru -2.71 1.90 -1.23; Ru 0.00 0.82 -3.58"}, "site at the brink": {"energy_over_the_terrace_site_eV": 0.183, "nearest_neighbours_A": "1 Ru at 2.18, 2 Ru at 2.24", "distance_beyond_the_edge's_row_A": -1.4, "height_over_the_edge's_row_A": 1.57, "most_displaced_atom_of_the_slab": "Ru, by 0.13 Å", "adatom's_Hirshfeld_moment_muB": 0.0, "change_in_the_work_function_eV": -0.32, "atoms_around_the_adatom_A": "Cr 0.00 0.00 0.00; Ru 0.00 1.84 -1.18; Ru 1.42 -0.53 -1.64; Ru -1.42 -0.53 -1.64; Ru -2.72 1.71 -1.20; Ru 2.72 1.71 -1.20; Ru 0.00 -2.76 -2.19; Ru 0.00 0.76 -3.51"}, "saddle of the descent by a hop": {"energy_over_the_terrace_site_eV": 0.784, "nearest_neighbours_A": "2 Ru at 2.24", "distance_beyond_the_edge's_row_A": 0.79, "height_over_the_edge's_row_A": 1.59, "most_displaced_atom_of_the_slab": "Ru, by 0.09 Å", "adatom's_Bader_charge_e": 0.48, "adatom's_Hirshfeld_moment_muB": 2.91, "cell's_moment_muB": 1.95, "change_in_the_work_function_eV": -0.38, "adatom's_rough_share_of_the_motion_along_the_path": 0.99, "atoms_around_the_adatom_A": "Cr 0.00 0.00 0.00; Ru -1.42 -0.41 -1.68; Ru 1.43 -0.41 -1.68; Ru 0.00 -2.60 -2.18; Ru 0.00 0.94 -3.46; Ru -2.70 -2.60 -2.20; Ru 2.70 -2.60 -2.20"}, "site at the step's foot": {"nearest_neighbours_A": "1 Ru at 2.39, 2 Ru at 2.49, 2 Ru at 2.66", "distance_beyond_the_edge's_row_A": 2.33, "height_over_the_edge's_row_A": -0.16, "most_displaced_atom_of_the_slab": "Ru, by 0.08 Å", "adatom's_Bader_charge_e": 0.6, "adatom's_Hirshfeld_moment_muB": 2.58, "cell's_moment_muB": 2.26, "change_in_the_work_function_eV": -0.11, "atoms_around_the_adatom_A": "Cr 0.00 0.00 0.00; Ru 0.00 -1.01 -2.17; Ru -1.38 1.29 -1.62; Ru 1.38 1.29 -1.62; Ru -1.35 -2.27 -0.34; Ru 1.35 -2.27 -0.34; Ru 2.70 -0.96 -2.09; Ru -2.70 -0.96 -2.09; Ru 0.00 3.59 -1.17; Ru 0.00 1.01 -3.85"}, "saddle along the step's foot": {"energy_over_the_terrace_site_eV": -0.288, "nearest_neighbours_A": "2 Ru at 2.31, 2 Ru at 2.74", "distance_beyond_the_edge's_row_A": 2.26, "height_over_the_edge's_row_A": -0.01, "most_displaced_atom_of_the_slab": "Ru, by 0.08 Å", "adatom's_Bader_charge_e": 0.64, "adatom's_Hirshfeld_moment_muB": 2.88, "cell's_moment_muB": 2.53, "change_in_the_work_function_eV": -0.15, "adatom's_rough_share_of_the_motion_along_the_path": 0.98, "atoms_around_the_adatom_A": "Cr 0.00 0.00 0.00; Ru 0.00 1.44 -1.81; Ru 0.00 -2.27 -0.45; Ru -1.35 -0.87 -2.22; Ru 1.35 -0.87 -2.22; Ru -2.69 -2.21 -0.47; Ru 2.69 -2.21 -0.47; Ru -2.69 1.39 -1.79; Ru 2.69 1.39 -1.79; Ru -1.34 3.70 -1.31; Ru 1.34 3.70 -1.31"}}, "clean_surface": {"work_function_eV": {"PBEsol": 4.85, "r²SCAN+rVV10": 4.81, "RPBE": 4.54}, "largest_Hirshfeld_moment_of_an_atom_muB": {"PBEsol": 0.0, "r²SCAN+rVV10": 0.88, "RPBE": 0.0}}, "free_atom": {"moment_muB": {"PBEsol": 6.0, "r²SCAN+rVV10": 6.0, "RPBE": 6.0}}, "notes_on_the_results": {"doubts": ["For the saddle of the descent by a hop, the program warned in r²SCAN+rVV10 that a lower magnetic order may exist.", "For the site at the brink, saddle of the descent by a hop, site at the step's foot and saddle along the step's foot, the program warned in r²SCAN+rVV10 that it couldn't confirm the electronic state as the lowest.", "The methods give the adatom unlike spins at its lowest site, with 2.6 μB in PBEsol, 3.9 μB in r²SCAN+rVV10 and 3.5 μB in RPBE.", "The clean slab is magnetic in r²SCAN+rVV10 (up to 0.88 μB on an atom), but not in PBEsol and RPBE. That magnetism may be an error of the functional, which its values then carry."]}, "run_times": ["r²SCAN+rVV10 relaxation of a bulk metal in the DFT code (2 atoms): 12 s on 8 vCPUs (AMD EPYC).", "r²SCAN+rVV10 relaxation of a clean slab (108 atoms): 201 s on one H100.", "PBEsol relaxation of a bulk metal in the DFT code (2 atoms): 8 s on 8 vCPUs (AMD EPYC).", "PBEsol relaxation of a clean slab, 2 runs (108 atoms): 13 to 35 s each on one H100.", "search for sites and paths on the learned potential PET-OMat-S v1.0.0 (109 atoms): 179 s on 8 vCPUs (AMD EPYC).", "PBEsol single points that steer the search in the DFT code, 9 runs (109 atoms): 14 to 19 s each on one H100.", "search for sites and paths on the learned potential PET-OMat-S v1.0.0, corrected to the DFT points so far, 4 runs (109 atoms): 381 to 9,193 s each on 8 vCPUs (AMD EPYC, Intel Xeon).", "PBEsol points that settle a minimum, and its search for lower states, in the DFT code, 5 runs (109 atoms): 56 to 215 s each on one H100.", "PBEsol points that settle a saddle, and its search for lower states, in the DFT code, 9 runs (109 atoms): 50 to 208 s each on one H100.", "search for sites and paths on the learned potential PET-OMat-S v1.0.0, corrected to the DFT points so far (109 atoms): 3,240 s on 16 vCPUs (Intel Xeon).", "search for sites and paths on the learned potential PET-OMAD-S v1.0.0, corrected to the DFT points so far (109 atoms): 308 s on 16 vCPUs (AMD EPYC).", "PBEsol single point of a clean slab, with the search for lower states, in the DFT code (108 atoms): 27 s on one H100.", "PBEsol states of a free atom in the DFT code (1 atoms): 10 s on 8 vCPUs (AMD EPYC).", "PBEsol single points for the adatom's vibrations in the DFT code, 4 runs (109 atoms): 41 to 45 s each on one H100.", "r²SCAN+rVV10 single point of a clean slab, with the search for lower states, in the DFT code (108 atoms): 180 s on one H100.", "r²SCAN+rVV10 states of a free atom in the DFT code (1 atoms): 31 s on 8 vCPUs (AMD EPYC).", "r²SCAN+rVV10 points that settle a minimum, and its search for lower states, in the DFT code, 2 runs (109 atoms): 292 to 437 s each on one H100.", "r²SCAN+rVV10 points that settle a saddle, and its search for lower states, in the DFT code, 2 runs (109 atoms): 300 to 311 s each on one H100.", "RPBE relaxation of a bulk metal in the DFT code (2 atoms): 8 s on 8 vCPUs (AMD EPYC).", "RPBE relaxation of a clean slab, 2 runs (108 atoms): 15 to 30 s each on one H100.", "RPBE single point of a clean slab, with the search for lower states, in the DFT code (108 atoms): 28 s on one H100.", "RPBE states of a free atom in the DFT code (1 atoms): 10 s on 8 vCPUs (AMD EPYC).", "RPBE points that settle a minimum, and its search for lower states, in the DFT code, 2 runs (109 atoms): 65 to 144 s each on one H100.", "RPBE points that settle a saddle, and its search for lower states, in the DFT code, 2 runs (109 atoms): 50 to 232 s each on one H100."]}